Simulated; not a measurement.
{"formula": "Mo4InAlC2", "space_group": "P-6m2", "property": "orbital make-up of the electronic states", "method": {"name": "r²SCAN, with Löwdin's projections of the states", "program": "our DFT code", "known_error": "In our tests on 61 crystals, our DFT code and VASP agreed within 0.05 eV on a centre and 1 point on a share nine times in ten, but another choice of orbitals often changes a share by 10 to 60% of itself, and typically moves a centre by 0.1 eV, or by 0.3 for an early metal's d and 0.7 for a metal's p."}, "notes": ["Our DFT code projects the states on free atoms' orbitals, made orthogonal by Löwdin's method, and our own script averages over energy, so counts and shares are approximate.", "A shell's centre is the mean energy of the middle 80% of its filled states, over all its element's atoms, and its marks are the means around their 10% and 90% points. Its count includes its share of the bonds, so a formally empty shell has one too.", "Energies are from the Fermi level, and states are counted down to −17 eV. A shell may have gaps between its marks, so its centre is a mean and needn't be a level. Weight in a distant band can pull a mark far out, and the centre too.", "Densities of states are of both spins, and are converged to about 5%, except beside narrow peaks and in dips. Those at the Fermi level are averaged over about 0.1 eV, so beside a steep edge they take in its tail.", "The rest of the states lies in shells that aren't named, such as most elements' outer s, or in no orbital, as between the atoms. Most metals' empty p shells aren't projected on, so their neighbours' counts and shares take in part of that weight.", "These states are calculated without spin–orbit coupling, which would split In 5p."], "structure": {"cell": {"a": 3.058, "c": 13.705}, "sites": [["Mo", "2g", 0, 0, 0.3446], ["Mo", "2h", "1/3", "2/3", 0.1741], ["In", "1a", 0, 0, 0], ["Al", "1d", "1/3", "2/3", 0.5], ["C", "2i", "2/3", "1/3", 0.2584]], "relaxed_in": "r²SCAN", "starting_structure": "a calculated one from the Open Quantum Materials Database"}, "values": {"filled_shells": {"Mo 4d": {"electrons_per_atom": 5.2, "centre_eV": -3.42, "lower_mark_eV": -7.7, "upper_mark_eV": -0.6}, "In 5s": {"electrons_per_atom": 1.0, "centre_eV": -6.56, "lower_mark_eV": -9.6, "upper_mark_eV": -3.1}, "In 5p": {"electrons_per_atom": 2.1, "centre_eV": -4.06, "lower_mark_eV": -8.3, "upper_mark_eV": -1.7}, "Al 3p": {"electrons_per_atom": 2.1, "centre_eV": -3.62, "lower_mark_eV": -7.3, "upper_mark_eV": -1.6}, "C 2p": {"electrons_per_atom": 3.1, "centre_eV": -5.73, "lower_mark_eV": -7.1, "upper_mark_eV": -3.9}}, "states_at_the_fermi_level_per_eV_per_atom": 0.53, "mean_states_per_eV_per_atom_in_ranges_from_the_fermi_level": {"−1.5 to 0 eV": 0.47, "−0.3 to 0 eV": 0.52, "0 to 0.3 eV": 0.55, "0 to 1.5 eV": 0.73}, "shares_at_the_fermi_level_percent": {"Mo 4d": 80, "C 2p": 5, "In 5p": 4, "In 5s": 3, "Al 3p": 3, "the rest": 4}, "states_at_the_fermi_level_per_eV_per_atom_of_its_element": {"Mo 4d": 0.85, "In 5s": 0.14, "In 5p": 0.16, "Al 3p": 0.14, "C 2p": 0.12}}, "ground_state": {"method": "r²SCAN", "program": "our DFT code", "energy_above_hull_meV_per_atom": 96, "magnetic_order": "none"}, "notes_on_the_results": {"notes": ["Within 1.5 eV of the Fermi level the density of states, per eV and atom and averaged over about 0.1 eV, is highest (1.09) at +1.10 eV. Within 1.5 eV of the Fermi level it is lowest (0.31) at the lower end of that range."]}, "run_times": {"this_property": ["Our DFT code, r²SCAN single point with density of states (8 atoms, 507 k-points, 3,125-point k-mesh for the density of states): 76 s on 4 vCPUs (Intel Xeon)."]}}